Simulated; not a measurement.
{"formula": "Zr3O3N2", "space_group": "Cmcm", "property": "point defect", "of": {"defect": "Zr vacancy", "site": ["Zr", "4c", 0, 0.1909, 0.25]}, "method": {"name": "r²SCAN supercell at one k-point, searched from several starting structures in PBEsol, corrected for its size, and set against HSE06's band edges", "program": "VASP 6.6.1, with our DFT code for the band edges and the permittivity, and pydefect 0.10.1 for the correction"}, "notes": ["At a charge of −2 or above, the vacancy's holes can bond the anions around it in many ways. So further starting structures brought those anions together, or moved one towards the empty site. The most promising new structures, if any, were also relaxed in r²SCAN, and count where it finds them clearly lower. A still lower one isn't ruled out.", "The remaining notes are on the crystal's structure and ground state.", "The gap in r²SCAN is typically 20 to 30% too narrow, by our tests."], "caution": "Some of these results are doubtful; see the notes after them.", "values": {"host_band_gap_eV": 4.08, "stable_charges": [2, 1, 0, -4], "transition_levels": [{"charges": "+2/+1", "above_valence_band_eV": 1.66, "below_conduction_band_eV": 2.42}, {"charges": "+1/0", "above_valence_band_eV": 1.92, "below_conduction_band_eV": 2.16}, {"charges": "0/-4", "above_valence_band_eV": 2.26, "below_conduction_band_eV": 1.82}], "formation_energy_with_fermi_level_at_valence_band_top_eV": {"+2": 3.06, "+1": 4.72, "0": 6.64, "-1": 9.2, "-3": 14.1, "-4": 15.69}, "formation_energy_with_fermi_level_in_mid_gap_eV": 6.64, "growth_for_these_energies": {"favours_the_defect": "most", "chemical_potentials_from_elements_at_0_K_eV": {"Zr": -2.9}, "in_equilibrium_with": ["the phases into which the crystal would decompose, in its place", "N₂ gas at 1000 K and 1 bar", "solid ZrO₂ from the Materials Project", "solid Zr₂ON₂ from the Materials Project"]}, "opposite_growth": {"chemical_potentials_from_elements_at_0_K_eV": {"Zr": -2.8}, "in_equilibrium_with": ["the phases into which the crystal would decompose, in its place", "solid ZrO₂ from the Materials Project", "solid Zr₂ON₂ from the Materials Project", "solid ZrN from our own calculations"], "adds_to_formation_energy_eV": 0.1}, "unpaired_electrons": {"+2": 0, "+1": 1, "0": 0, "-4": 0}, "capture_of_a_carrier": {"charge_before": 1, "captures": "electron", "zero_phonon_line_eV": 2.16, "relaxation_energy_eV": 1.09, "mean_phonon_energy_meV": 74, "huang_rhys_factor": 14.8, "classical_barrier_to_nonradiative_capture_eV": 0.26, "emission_peak_if_radiative_eV": 1.07, "emission_width_at_300_K_eV": 0.71}}, "structure": {"cell": {"a": 4.048, "b": 10.643, "c": 10.646}, "sites": [["Zr", "4c", 0, 0.1909, 0.25], ["Zr", "8f", 0, 0.1434, 0.5577], ["O", "4c", 0, 0.753, 0.25], ["O", "8f", 0, 0.0436, 0.1156], ["N", "8f", 0, 0.2987, 0.0789]], "relaxed_in": "r²SCAN", "starting_structure": "a calculated one from the Materials Project"}, "ground_state": {"method": "r²SCAN", "program": "our DFT code", "energy_above_hull_meV_per_atom": 7, "magnetic_order": "none"}, "notes_on_the_results": {"notes": ["Charges from +2 to −4 were calculated, in a supercell of 80 atoms whose images lie 10.6 Å apart. There, at one mean-value k-point, away from Γ, VASP relaxed 64 defect structures with PBEsol, and then, with r²SCAN, the best at each charge that the defect held. A relaxation stops, often at its first step in the second functional, once it is predicted to gain under 4 meV more in the first or 8 meV in the second, and that gain is counted. One that runs out of steps may have up to 50 meV left. The size correction (after Kumagai and Oba) uses a static permittivity of 13 to 25 by axis. Of two sites it is on the one that is lowest at a charge of −4, by 0.29 eV in PBEsol. Its other charges were started only there, and on another site its levels may differ.", "Aligned by the mean electrostatic potential, HSE06's valence-band top lies 0.53 eV below r²SCAN's, and its conduction-band bottom 0.30 eV above r²SCAN's, whose gap is 3.25 eV with the supercell's settings. Unless it is said below, a deep level stays put while those edges move, so its depth changes by that edge's shift.", "The level (0/−4) takes more than one electron at once (negative U), and there the charge −1 lies 0.30 eV higher, −2 lies 1.50 eV higher and −3 lies 0.67 eV higher.", "At a charge of −4, its 4 nearest O (at first 2.13 Å away) move about 0.2 Å outwards, and its 2 nearest N (at first 2.15 Å away) move about 0.25 Å outwards. At a charge of 0, one N atom nearby moves 3.2 Å, into the empty site, and then has 1 N at 1.23 Å. At a charge of +1, with one unpaired electron and 68% of the atoms' spin on two N, one N atom nearby moves 2.9 Å, into the empty site, and then has 1 N at 1.18 Å. At a charge of +2, one O atom nearby moves 2.7 Å, and then has 3 Zr at 2.08 to 2.14 Å, and two N have formed a bond of 1.12 Å.", "These energies put the crystal 7 meV per atom above its competing phases of other formulas, which is within the functional's error, so it is taken as level with them, which narrows the chemical potentials' range or fixes them.", "At a charge of +1 the defect can capture an electron from the conduction-band bottom, which frees 2.16 eV. The atoms then move, by 2.7 amu^½ Å in mass-weighted distance, and give 1.09 eV to phonons, so the emission peaks at 1.07 eV. Of that relaxation, 0.21 eV is the correction for the cell's size, mostly for the ions' polarisation beyond it. The motion and its forces are only those within the cell. By the forces that set off that motion, the phonons' mean energy is 74 meV, and so the Huang–Rhys factor is 15. That makes the band 0.67 eV wide at half its height in the cold, and 0.71 eV at 300 K. The two states' parabolas cross 0.26 eV up, which is the classical barrier to capture without light. Any error in HSE06's gap passes into these energies. Stiff modes rule the phonons' mean energy, so the Huang–Rhys factor is a lower bound. In our tests in GaN, this method's emission peaks were 0.15 to 0.9 eV too low.", "With the Fermi level at the valence-band top, the formation energy is 12.66 eV at a charge of −2. By these runs that charge is never stable.", "N₂ and O₂ are taken as no richer than at 1000 K and 1 bar, and all else is at 0 K. With the Fermi level less than 0.16 eV below the conduction-band bottom its energy is below zero, so it would form until it had pushed the Fermi level back.", "The size correction reaches 2.5 eV, so the energy at a charge of −3 and −4 is less sure. Only the nearest neighbours are listed, so longer bonds may be left out. HSE06 often makes so wide a gap too narrow, by a few tenths of an eV or, in the widest, by over 2 eV, so levels may lie further from one edge or both than is given, and one just inside the true gap may be missed. The edges' error also passes into the formation energies of charged states, and of those with a shallow or localised carrier.", "Another form of this crystal is 4 meV per atom lower, so this one may be unstable to a distortion that this supercell can't hold."], "on_the_method": {"known_error": "This sort of defect wasn't checked systematically, but donors' levels deeper than 0.1 eV were 0.4 eV from measured ones on average, and anion vacancies' 0.6 eV; formation energies were 0.5 eV off for Schottky and Frenkel pairs, nearly all in halides, and a like calculation of neutral oxygen vacancies was 0.8 eV off."}}, "run_times": {"this_property": ["Our DFT code, r²SCAN single point (16 atoms, 48 k-points): 5 s on 4 vCPUs (AMD EPYC 9R45).", "Our DFT code, HSE06 single point with band energies (16 atoms, 24 k-points, bands at 2 k-points): 43 s on 16 vCPUs (Intel Xeon).", "Our DFT code, r²SCAN single point with band energies (16 atoms, 96 k-points, bands at 4 k-points): 10 s on 4 vCPUs (AMD EPYC 9R45).", "Our DFT code, r²SCAN DFPT Γ-point phonons, permittivity and Born charges with their ground state (16 atoms, 48 k-points, further k-points of its own for the field's response): 45 s on 16 vCPUs (AMD EPYC).", "pydefect, finite-size charge corrections, 53 runs: 2 to 4 s each on 4 vCPUs, summing to 2.0 min.", "Its runs, timed or not, include those on the perfect crystal, and any on an element, but not those behind its hull of competing phases."]}}